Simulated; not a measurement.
{"material": "amorphous Zr₂₈Hf₂₇La₂₃Ti₂₂ oxide", "nominal_atomic_percent": {"Hf": 9.36, "La": 7.97, "O": 65.34, "Ti": 7.63, "Zr": 9.71}, "how_its_cells_were_made": "The learned potential PET-MAD-S 1.6 cooled 6 melts of about 100 atoms (starting temperature 4200 to 4500 K) at 94 to 280 K/ps, with its pressure corrected to DFT's, to 45% of their starting temperature, and then to 300 K in a few ps. VASP, in r²SCAN+rVV10 without spin, then relaxed each glass's atoms and volume at 0 K. Springs kept the hot anions from pairing. So fast a quench leaves more disorder than a real glass has, and the composition may really crystallise or unmix.", "cell": "Number 3 of 6. One cell's values scatter about the glass's.", "atoms_in_the_cell": {"Hf": 9, "La": 8, "O": 64, "Ti": 8, "Zr": 9}, "structure": {"method": "A learned potential's quench, last relaxed in r²SCAN+rVV10 by our DFT code.", "cubic_cell_side_angstrom": 10.735, "positions_angstrom": {"Hf": [[8.89, 2.46, 3.74], [8.98, 6.05, 5.06], [3.46, 8.46, 3.18], [0.1, 3.43, 6.33], [6.45, 3.49, 5.98], [5.49, 3.35, 9.62], [2.32, 1.17, 8.94], [1.56, 6.88, 6.18], [0.49, 10.06, 1.52]], "La": [[9.5, 9.43, 4.78], [0.54, 6.21, 2.48], [0.43, 4.95, 9.31], [5.2, 9.64, 10.42], [7.96, 0.58, 0.92], [3.68, 4.62, 4.02], [5.97, 0.41, 4.26], [1.91, 1.0, 4.5]], "O": [[7.17, 9.74, 5.64], [9.59, 9.84, 7.16], [8.63, 7.44, 6.62], [9.18, 5.41, 3.02], [5.3, 1.66, 6.19], [7.18, 7.01, 10.36], [5.95, 1.45, 2.03], [6.55, 4.23, 0.41], [6.06, 5.28, 8.83], [10.31, 4.19, 0.84], [9.35, 9.37, 1.28], [10.25, 1.07, 0.82], [4.21, 10.18, 2.24], [4.03, 4.88, 9.95], [1.48, 3.04, 8.01], [4.48, 4.97, 1.84], [0.32, 0.54, 8.71], [5.94, 3.78, 3.88], [3.57, 7.59, 6.62], [0.6, 9.99, 3.53], [2.5, 6.75, 4.24], [8.86, 5.09, 9.55], [3.46, 0.54, 10.55], [6.78, 6.21, 1.95], [1.26, 8.83, 6.51], [0.82, 9.18, 10.45], [7.56, 5.14, 6.4], [5.29, 10.1, 7.86], [6.28, 7.56, 7.74], [10.72, 7.04, 4.77], [6.6, 3.0, 7.94], [2.63, 0.78, 6.92], [9.46, 4.0, 5.05], [1.92, 2.96, 10.58], [2.64, 5.34, 7.52], [0.09, 5.43, 6.81], [1.9, 0.91, 1.9], [9.66, 2.86, 7.86], [3.75, 2.06, 3.35], [9.29, 7.97, 9.0], [0.13, 2.39, 3.4], [1.99, 4.15, 2.3], [8.13, 7.62, 3.99], [7.94, 3.12, 2.08], [4.21, 7.46, 9.51], [6.06, 1.34, 9.8], [4.2, 7.7, 1.18], [1.8, 8.31, 1.83], [5.17, 7.71, 3.81], [9.63, 6.83, 0.79], [4.41, 2.81, 0.75], [10.45, 1.38, 5.89], [2.08, 3.41, 5.51], [7.79, 0.63, 7.77], [3.95, 2.5, 8.46], [2.56, 9.7, 8.73], [3.51, 9.82, 4.78], [7.61, 2.1, 5.21], [8.45, 0.54, 3.31], [4.64, 4.5, 6.35], [7.52, 9.64, 9.85], [1.91, 5.9, 0.34], [6.74, 9.19, 1.75], [1.28, 7.24, 8.73]], "Ti": [[9.65, 1.07, 7.55], [3.03, 4.25, 0.72], [5.95, 3.31, 2.07], [8.61, 8.21, 10.69], [6.72, 7.77, 2.88], [3.05, 3.58, 7.14], [6.05, 1.15, 7.87], [3.77, 1.14, 1.68]], "Zr": [[0.61, 2.61, 1.46], [7.86, 6.19, 8.21], [5.38, 6.2, 0.29], [3.46, 9.63, 6.88], [0.37, 9.1, 8.4], [4.56, 6.32, 7.85], [7.55, 9.17, 7.48], [2.35, 7.77, 10.51], [8.47, 5.14, 1.02]]}}, "density": {"method": "The volume that VASP's r²SCAN+rVV10 gave after the learned potential's quench.", "known_error": "It was 4% from the measured density (root mean square) in 45 oxide glasses and dense films.", "g_per_cm3": 6.64}, "thermal_conductivity": {"method": "Calculated by the harmonic theory of Allen and Feldman, in r²SCAN+rVV10 without spin, by our plane-wave PAW DFT code. That relaxed the cell's atoms again at its volume, to 0.003 eV/Å, and found its force constants by perturbation theory, at 500 eV and Γ. They were interpolated to 4×4×4 wavevectors, with the long-ranged forces of the Born charges. A mode's diffusivity sums its couplings to the others by the heat flux, and we gave that sum's delta function a Gaussian's standard deviation of 1.1 meV, which is four spacings of the lower half of the modes. The modes have Bose–Einstein statistics, and the structure is frozen at every temperature. Anharmonicity, the long free paths of sound waves, any electrons' heat and a film's interfaces are left out.", "known_error": "It usually reads low, and it failed its check on films. For about 55 bulk oxide glasses at room temperature, it gave a median 0.8 of the measured value, and 0.65 to 1.1 for eight in ten. About a quarter of those were measured as diffusivities, which we multiplied by our own heat capacities. For 19 oxide and nitride films the median was 0.8 too, but that range was 0.5 to 1.6, and it predicted the changes between one laboratory's films no better than assuming none. In–Zn and In–Ga–Zn oxides read 0.45 to 0.75, and no oxide of Hf or Zr could be checked. Other temperatures are nearly unchecked, and the cold values can be much lower still, as Si₃N₄'s was at 100 K.", "cautions": ["Some of these results are doubtful; see the notes after them."], "at_300_k_w_per_m_k": 0.904, "along_x_y_and_z_at_300_k_w_per_m_k": [0.924, 0.928, 0.862], "by_temperature_w_per_m_k": {"100 K": 0.433, "150 K": 0.612, "200 K": 0.744, "250 K": 0.838, "300 K": 0.904, "400 K": 0.986, "500 K": 1.03, "600 K": 1.06}, "notes_on_the_results": {"cautions": ["In this cell, some interpolated modes away from Γ are imaginary, and are left out."]}}, "dielectric_response": {"method": "Perturbation theory in r²SCAN+rVV10 by our DFT code, on a shifted 2×2×2 mesh, with the ions' part from the harmonic modes at Γ. One soft mode can dominate that part in a cell.", "known_error": "These weren't themselves checked against measurements. In 356 oxide cells both constants were a median 2% above those of a method in VASP, whose static constant erred by about 25% against measured oxides. That one was 1.6 to 1.8 times too high for five of nine films with much La or Zr, and only 0.4 to 0.6 of the four highest measured constants, those of Nb₂O₅, SrTa₂O₆, LaLuO₃ and a bismuth borate.", "electronic_dielectric_constant": 4.79, "static_dielectric_constant": 25.0, "mean_born_charges_e": {"Hf": 5.18, "La": 4.29, "O": -2.59, "Ti": 4.74, "Zr": 5.19}}, "notes_on_the_results": {"remarks": ["1 of the 6 melts showed Bragg peaks at first, and ended amorphous only when cooled again, faster."]}, "run_times": ["r²SCAN+rVV10 relaxation, perturbation theory with a field and Allen–Feldman sums in our DFT code (98 atoms): 652 s on 16 vCPUs (AMD EPYC)."]}